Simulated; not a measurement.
{"formula": "Mn2RuRh", "space_group": "P4/mmm", "property": "Bader charges", "method": {"name": "r²SCAN, with Bader's analysis of the density", "program": "our DFT code", "known_error": "In our tests on over 100 crystals, our DFT code's and VASP's mean charges of an element differed by 0.01 e in the median, and by about 0.3 e at most, in perchlorates, where our DFT code's match a calculation with all the electrons."}, "notes": ["A Bader charge is not an oxidation state: in a salt it's usually smaller, and in an alloy it also counts how the atoms share the space.", "Our own script averages the atoms' charges, and gives any maximum of the density on a bond between two like atoms of a non-metal or metalloid to those atoms.", "Electrons between the atoms, as in an electride, count as an atom's unless the density has a maximum there.", "The remaining notes are on the crystal's structure and ground state.", "r²SCAN can give a metal moments that are too large, or that the real one lacks, and can choose the wrong order.", "r²SCAN's large moments on Mn made several metals' volumes over 5% too large in our tests."], "values": {"mean_charges_e": {"Mn": 0.76, "Ru": -0.68, "Rh": -0.83}, "mean_basin_volumes_Å3": {"Mn": 10.2, "Ru": 17.0, "Rh": 17.1}}, "structure": {"cell": {"a": 3.013, "c": 6.009}, "sites": [["Mn", "2g", 0, 0, 0.2495], ["Ru", "1c", 0.5, 0.5, 0], ["Rh", "1d", 0.5, 0.5, 0.5]], "relaxed_in": "r²SCAN", "starting_structure": "a calculated one from the Alexandria database"}, "ground_state": {"method": "r²SCAN", "program": "our DFT code", "energy_above_hull_meV_per_atom": 27, "magnetic_order": "ferromagnetic"}, "run_times": {"this_property": ["Our DFT code, r²SCAN single point with Bader charges (4 atoms, 3,872 k-points, spin-polarised): 85 s on 4 vCPUs (AMD EPYC)."]}}